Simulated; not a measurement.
{"formula": "CdSbP", "space_group": "C2", "property": "Mössbauer parameters", "of": {"nucleus": "121Sb"}, "method": {"name": "r²SCAN+rVV10", "program": "dft", "known_error": "In our tests its isomer shifts missed 16 measured ones by 0.5 mm/s on average, and its quadrupole couplings missed 83 measured ones of various elements, three of them Sb's, by 10% in the median."}, "notes": ["The parameters are for atoms at rest. Velocities are for the γ ray of 37.13 keV. The coupling is eQVzz, for the ground level's tabulated quadrupole moment Q of −543 mb (Stone, IAEA, INDC(NDS)-0833, 2021).", "The isomer shift is against InSb, from the density at the nucleus by a straight line that is fitted to the measured shifts of 16 sites. In our tests that line put InSb itself at +0.47 mm/s, and not at zero. How well it ranks similar crystals hasn't been tested.", "Spin–orbit coupling is left out, which can move the gradients at and beside Sb. In our tests it moved some heavy elements' by next to nothing, and Bi's in Bi₂Se₃ by over half.", "Where the asymmetry is near 1, the signs and Vzz's axis say little."], "caution": "The crystal's structure or ground state is in some doubt; see the notes after the results.", "values": {"sites": {"Sb": {"isomer_shift_mm_per_s": -1.22, "quadrupole_coupling_mm_per_s": 10.52, "Vzz_1e21_V_per_m2": -24.0, "asymmetry": 0.84, "Vzz_axis": "at 87° to its shortest bond (to P)"}}}, "structure": {"cell": {"a": 4.75, "b": 11.494, "c": 6.212, "beta": 111.72}, "sites": [["Cd", "2a", 0, 0, 0], ["Cd", "2b", 0, 0.3053, 0.5], ["Sb", "4c", 0.0273, 0.6653, 0.7815], ["P", "4c", 0.1934, 0.358, 0.1681]], "relaxed_in": "r²SCAN+rVV10", "starting_structure": "a calculated one from the Alexandria database"}, "ground_state": {"method": "r²SCAN+rVV10", "program": "dft", "energy_above_hull_meV_per_atom": 64, "magnetic_order": "none"}, "notes_on_the_results": {"notes": ["By Löwdin's projections, Sb's valence shell holds 1.77 s and 3.58 p electrons, of which the p orbital along the axis of Vzz holds 1.53 electrons, and the two across it 1.02 each on average. These counts move charge from anions to cations, so they compare only between sites with like neighbours, and to about 0.03 electron. In our tests such counts followed large changes of a gradient, but not always those of about 10%. In a few test crystals an s electron was worth about −19 mm/s of shift, and a p electron +1.", "The remaining notes are on the crystal's structure and ground state.", "In r²SCAN+rVV10, a gap as narrow as this crystal's is often half the real one, or less."]}, "run_times": {"this_property": ["r²SCAN+rVV10 single point with electric field gradients (6 atoms, 240 k-points): 27 s on 4 vCPUs (AMD EPYC).", "r²SCAN+rVV10 single point (6 atoms, 240 k-points): 29 s on 4 vCPUs (AMD EPYC).", "Together these used 3.7 vCPU-minutes."]}}